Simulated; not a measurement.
{"property": "formation energy and charge levels of a defect in a 2D semiconductor or insulator", "host": "monolayer MoTe₂ (2H)", "formula": "MoTe2", "defect": "an adatom of Y", "symbol": "Y_ad", "series": ["Adatoms on monolayer MoTe₂, with what is put in changing", "Monolayers with Y as an adatom, with the host changing"], "method": "Plane-wave PAW DFT in our DFT code, on a free-standing monolayer that repeats only in its plane, with no symmetry and no vibrations. r²SCAN+rVV10 made 121 rough relaxations in a cell of 36 sites at one k-point, from different sites, remade bonds, random moves and net spins, and from the lowest neutral shapes among 120 relaxations in the learned potential PET-MAD and in another. r²SCAN+rVV10 relaxed the lowest few at each charge in the main cell of 108 sites at Γ, and HSE06, which has no dispersion here, relaxed the lowest few of those, and each charge's shape at the next. r²SCAN+rVV10 also tried HSE06's lowest. rev-vdW-DF2 relaxed only r²SCAN+rVV10's lowest, or failing that HSE06's. Each of these three functionals has its own lattice, which is held. Forces were brought under 0.025 eV/Å. The charges from −2 to +2 were tried. The screened hybrid is a single point on HSE06's structure. It is r²SCAN with a share of exact exchange that follows the sheet's calculated screening, from 5% at short range to 100% at long range. Spin–orbit coupling is only in the values that name it, which are single points with any moment along the normal. Each listed charge's lowest state in the main cell was tested by our DFT code's search for lower electronic states. A charged cell is corrected to a lone defect by our own form of the dielectric-slab correction (after Komsa and others, Phys. Rev. X 4, 031044), with r²SCAN+rVV10's static polarisabilities and the far atoms' potentials.", "lab_check_and_known_error": "This kind missed its lab check for levels, sites and ionisation energies, and passed it for the type of doping. The levels were measured by tunnelling in Mo and W dichalcogenides on substrates, while these sheets are free, and are themselves uncertain by 0.1 to 0.35 eV. With spin–orbit shifts added, HSE06's one-electron levels missed 21 measured depths by 0.30 eV on average (14% of the gap, against a mark of 10%), mostly by being shallower, and ordered 87% of clearly different pairs rightly. Its charge transition levels missed 12 by 0.29 eV (15%), the screened hybrid's by 0.27 (14%), and both ordered only 55% rightly. HSE06 had the measured type of doping in 24 of 26 cases, and the site, shape or spin in 10 of 14, some of them measured on thicker crystals, and two hosts' ionisation energies missed by 3% on average. Before doubtful measurements were set aside those were 25 of 29, 10 of 15 and, for three hosts, 6%. No formation energy was checked against a measurement. In r²SCAN+rVV10, and mostly in Mo and W dichalcogenides, a cell about twice as large moved formation energies and levels by 0.02 eV on average (under 1% of the mean energy or gap), though a shallow carrier's can move by 0.2. In that functional VASP repeated 49 formation energies to 0.02 eV on average (0.7% of their mean size), and 99 levels to under 0.01 eV (0.3% of the gap). In 59 cases from across this kind, a search with three times the starts found an HSE06 state that was over 0.1 eV lower (4% of a typical gap) at 10 of 195 charges, by up to 0.85 eV, though at none in a Mo or W dichalcogenide.", "definitions": "A defect counts as named while its guests stay near their sites and no other atom leaves its own by most of a bond. Other defects of the same atoms, such as swaps, weren't searched in full. Charge transition levels are thermodynamic, between the lowest shapes and spins found at each charge, and include the weakly screened energy of charging a sheet in vacuum. Of the band gaps, only the screened hybrid's and G₀W₀'s have that energy too, so a level just beyond another method's edge (a negative depth) can be inside a free sheet's gap. The screened hybrid's depths can be a few tenths of an eV too large, as its gap is mostly wider than G₀W₀'s and lacks spin–orbit coupling. A substrate or a dielectric would narrow the gap, and make donors and acceptors shallower. A carrier spreads over the cell if its mean weight on the outer half of the atoms is over 60% of that on all. A charge that is only such a carrier isn't counted, and a method that doesn't hold a charge has no value for its levels. A defect that is positive at mid-gap acts as a donor, and one that is negative as an acceptor, while a neutral one may still be a deep trap. There two charges are given where a level lies within 0.1 eV, and a neutral defect's spread carrier counts as given up. The screening length is 2π times the in-plane polarisability. One-electron levels are Kohn–Sham eigenvalues above that method's valence band, aligned by the far atoms with no charge correction. They're among the ten bands on either side of the last filled one, less those that spread over the cell. Without spin or spin–orbit coupling each holds two electrons. HSE06's solid reservoirs have r²SCAN+rVV10's cells, which are scaled to its own minimum unless they hold layers, chains or molecules. In a limit that is rich in one of the host's elements, the monolayer sets the other's, and no further compound is considered. A method in which the monolayer is unstable against its elements has no such limits. Heights count from the bent sheet, and nearest atoms are in Å from the defect's middle, with z along the normal. Moments are Hirshfeld's. A small v is a vacancy.", "notes": ["Y_ad(0) is counted, in r²SCAN+rVV10 and the runs that start from it, with a net spin of 3 μB.", "Y_ad(0) has another spin within 0.05 eV in HSE06, so its spin is undecided.", "Y_ad(0) has opposed moments in HSE06, which favours them, so it may be a broken-symmetry stand-in for the true spin state. Its largest moment is 1.1 μB there, and 1.3 in r²SCAN+rVV10.", "Y_ad(-1) is counted, in r²SCAN+rVV10 and the runs that start from it, with a net spin of 4 μB.", "Y_ad(-1) has another spin within 0.05 eV in HSE06, so its spin is undecided.", "Y_ad(-1) has opposed moments in HSE06, which favours them, so it may be a broken-symmetry stand-in for the true spin state. Its largest moment is 1.2 μB there, and 1.2 in r²SCAN+rVV10.", "In r²SCAN+rVV10 the level to the charge -2 lies well inside the conduction band, and isn't listed.", "The charge +3 wasn't tried, and may be stable too.", "In HSE06 and the screened hybrid the charge -1 is stable over less than 0.15 eV, which is within the method's error."], "host_values": {"lattice_constants_Å": {"HSE06": [3.512], "r²SCAN+rVV10": [3.54], "rev-vdW-DF2": [3.538]}, "bonds_in_HSE06_Å": {"Mo–Te": [2.7]}, "band_gap_eV": {"HSE06": 1.57, "screened hybrid": 1.9, "r²SCAN+rVV10": 1.17, "rev-vdW-DF2": 1.11, "r²SCAN+rVV10 with spin–orbit coupling": 1.04, "G₀W₀ from r²SCAN, on HSE06's structure": 1.67}, "valence_band_from_the_vacuum_eV": {"HSE06": -5.22, "screened hybrid": -5.4, "r²SCAN+rVV10": -5.08, "rev-vdW-DF2": -5.08, "r²SCAN+rVV10 with spin–orbit coupling": -4.95}, "static_screening_length_in_r²SCAN+rVV10_Å": 67.6, "carriers_trapped_by_the_perfect_sheet": {"about": "In the same cells and methods, the sheet with no defect was searched for a pair of holes or of electrons that traps itself, from joined atoms and broken bonds, and in HSE06 for a single carrier, from a few distortions. A positive depth means that they are lower trapped than in the band, and a negative one that the state is metastable. No barrier to trapping was calculated, and none of this was checked against a measurement.", "states": [{"carriers": "an electron", "structure_in_HSE06": "No bond is made or broken. The largest moment is 0.78 μB, on Mo.", "transition": "(0/-1)", "below_the_conduction_band_eV": {"HSE06": -0.06, "screened hybrid": 0.02}}, {"carriers": "two electrons", "structure_in_HSE06": "No bond is made or broken. The largest moment is 0.80 μB, on Mo.", "transition": "(0/-2)", "below_the_conduction_band_eV": {"HSE06": -0.33, "screened hybrid": -0.24}}]}, "formation_energy_eV_per_formula_unit": {"HSE06": -1.0, "r²SCAN+rVV10": -0.66, "rev-vdW-DF2": -0.53}}, "formation_energy_when_neutral_eV": {"caution": "Some of these results are doubtful; see the notes after them.", "from hcp Y": {"HSE06": 2.35, "r²SCAN+rVV10": 2.28, "rev-vdW-DF2": 2.33}, "notes_on_the_results": {"caution": ["At the charge 0, r²SCAN+rVV10 has another shape or spin than HSE06, and rev-vdW-DF2 starts from that."]}}, "energy_released_as_the_free_neutral_atom_joins_the_sheet_eV": {"HSE06": 1.59, "r²SCAN+rVV10": 2.02, "rev-vdW-DF2": 1.9}, "charge_with_the_Fermi_level_at_mid_gap": {"HSE06": "+1 or 0", "screened hybrid": "+1", "r²SCAN+rVV10": "+1", "rev-vdW-DF2": "+1 or 0"}, "charges_stable_within_the_gap": {"HSE06": [2, 1, 0, -1], "screened hybrid": [2, 1, 0, -1]}, "charge_transition_levels": [{"transition": "(+2/+1)", "from_the_vacuum_eV": {"HSE06": -4.97, "screened hybrid": -5.03, "r²SCAN+rVV10": -5.09, "rev-vdW-DF2": -5.22, "r²SCAN+rVV10 with spin–orbit coupling": -5.08}, "above_the_valence_band_eV": {"HSE06": 0.24, "screened hybrid": 0.37, "r²SCAN+rVV10": -0.02, "rev-vdW-DF2": -0.14, "r²SCAN+rVV10 with spin–orbit coupling": -0.13}, "below_the_conduction_band_eV": {"HSE06": 1.33, "screened hybrid": 1.54, "r²SCAN+rVV10": 1.19, "rev-vdW-DF2": 1.24, "r²SCAN+rVV10 with spin–orbit coupling": 1.17}}, {"transition": "(+1/0)", "caution": "Some of these results are doubtful; see the notes after them.", "from_the_vacuum_eV": {"HSE06": -4.38, "screened hybrid": -4.28, "r²SCAN+rVV10": -4.36, "rev-vdW-DF2": -4.48, "r²SCAN+rVV10 with spin–orbit coupling": -4.35}, "above_the_valence_band_eV": {"HSE06": 0.83, "screened hybrid": 1.12, "r²SCAN+rVV10": 0.71, "rev-vdW-DF2": 0.6, "r²SCAN+rVV10 with spin–orbit coupling": 0.6}, "below_the_conduction_band_eV": {"HSE06": 0.74, "screened hybrid": 0.78, "r²SCAN+rVV10": 0.46, "rev-vdW-DF2": 0.51, "r²SCAN+rVV10 with spin–orbit coupling": 0.44}, "notes_on_the_results": {"caution": ["At the charge 0, r²SCAN+rVV10 has another shape or spin than HSE06, and rev-vdW-DF2 starts from that."]}}, {"transition": "(0/-1)", "caution": "Some of these results are doubtful; see the notes after them.", "from_the_vacuum_eV": {"HSE06": -3.74, "screened hybrid": -3.69, "r²SCAN+rVV10": -3.71, "rev-vdW-DF2": -3.67, "r²SCAN+rVV10 with spin–orbit coupling": -3.7}, "above_the_valence_band_eV": {"HSE06": 1.47, "screened hybrid": 1.71, "r²SCAN+rVV10": 1.36, "rev-vdW-DF2": 1.41, "r²SCAN+rVV10 with spin–orbit coupling": 1.25}, "below_the_conduction_band_eV": {"HSE06": 0.1, "screened hybrid": 0.2, "r²SCAN+rVV10": -0.19, "rev-vdW-DF2": -0.3, "r²SCAN+rVV10 with spin–orbit coupling": -0.21}, "notes_on_the_results": {"caution": ["In HSE06 and the screened hybrid the perfect sheet's own level for trapped electrons is deeper than this one or within 0.2 eV of it, so in this step the defect holds them little better, if at all. At the charge 0, r²SCAN+rVV10 has another shape or spin than HSE06, and rev-vdW-DF2 starts from that. At the charge -1, r²SCAN+rVV10 has another shape or spin than HSE06, and rev-vdW-DF2 starts from that."]}}], "agreement_of_the_methods": "HSE06, r²SCAN+rVV10 and rev-vdW-DF2 agree on the sign of the formation energy from the elements, and span 0.07 eV, or 3% of the largest. HSE06, screened hybrid, r²SCAN+rVV10 and rev-vdW-DF2 agree on its charge at mid-gap, though a level lies close to there. From the vacuum, the 4 functionals' (+2/+1) levels span 0.25 eV, or 16% of HSE06's gap. From the vacuum, the 4 functionals' (+1/0) levels span 0.20 eV, or 13% of HSE06's gap. From the vacuum, the 4 functionals' (0/-1) levels span 0.07 eV, or 4% of HSE06's gap.", "states": [{"charge": 2, "method": "HSE06", "net_spin_μB": 1, "structure": "One Y lies 1.98 Å beyond the sheet's outer plane of atoms, in line with a site of Mo along the normal, with 3 Te at 2.89 and 2.92 (×2) Å and 1 Mo at 3.71 Å.", "largest_moments_μB": ["Y 0.70", "Mo 0.10", "Mo 0.10", "Te 0.05", "Mo -0.05"], "Bader_charges_e": ["Y +1.49"], "one_electron_levels_in_the_gap_eV": {"HSE06": ["0.28: up, filled, 57% on Y, 22% on Mo, 20% on Te", "1.24: up, empty, 37% on Mo, 36% on Y, 27% on Te", "1.29: up, empty, 42% on Mo, 30% on Y, 28% on Te", "1.53 (×2): up, empty, 49% on Mo, 34% on Te, 18% on Y", "1.35: down, empty, 49% on Mo, 27% on Te, 24% on Y", "1.43: down, empty, 59% on Mo, 25% on Te, 16% on Y", "1.55 (×2): down, empty, 58% on Mo, 30% on Te, 12% on Y"], "r²SCAN+rVV10 with spin–orbit coupling": ["0.19: filled", "0.74: empty", "0.82: empty", "0.90 (×2): empty", "0.98 (×2): empty", "1.01: empty"]}, "charge_correction_eV": 3.16, "nearest_atoms": ["Y 0.00 0.00 3.82", "Te 1.81 -1.05 1.83", "Te -1.84 -1.06 1.82", "Te 0.00 2.13 1.81", "Mo -0.02 0.01 0.11"]}, {"charge": 1, "method": "HSE06", "net_spin_μB": 2, "structure": "One Y lies 1.98 Å beyond the sheet's outer plane of atoms, in line with a site of Mo along the normal, with 3 Te at 2.88 (×2) and 2.90 Å and 1 Mo at 3.74 Å.", "largest_moments_μB": ["Y 0.99", "Mo 0.18", "Mo 0.18", "Mo 0.16", "Mo 0.16", "Mo 0.16", "Mo 0.15"], "Bader_charges_e": ["Y +1.33"], "one_electron_levels_in_the_gap_eV": {"HSE06": ["0.81 (×2): up, filled, 45% on Y, 30% on Mo, 25% on Te", "1.41: up, empty, 45% on Mo, 28% on Te, 27% on Y", "1.50: down, empty, 83% on Mo, 16% on Te"], "r²SCAN+rVV10 with spin–orbit coupling": ["0.55: filled", "0.63: filled", "0.95: empty"]}, "charge_correction_eV": 0.89, "nearest_atoms": ["Y 0.00 0.00 3.80", "Te -0.01 2.08 1.80", "Te 1.80 -1.06 1.80", "Te -1.81 -1.06 1.81", "Mo -0.01 -0.01 0.06"], "next_states_found": [{"higher_by_eV": {"HSE06": 0.06}, "net_spin_μB": 0, "structure": "One Y lies 2.00 Å beyond the sheet's outer plane of atoms, in line with a site of Mo along the normal, with 3 Te at 2.90 Å and 1 Mo at 3.75 Å. Its moments are opposed (a broken-symmetry state), so this isn't a true gap between multiplets."}, {"higher_by_eV": {"HSE06": 0.29}, "net_spin_μB": 0, "structure": "One Y lies 1.95 Å beyond the sheet's outer plane of atoms, in line with a site of Mo along the normal, with 3 Te at 2.85 (×2) and 2.90 Å and 1 Mo at 3.68 Å."}]}, {"charge": 0, "method": "HSE06", "net_spin_μB": 1, "structure": "One Y lies 2.00 Å beyond the sheet's outer plane of atoms, in line with a site of Mo along the normal, with 3 Te at 2.94 Å and 1 Mo at 3.72 Å.", "largest_moments_μB": ["Y 1.05", "Mo -0.82", "Mo -0.81", "Mo 0.54", "Mo 0.31", "Mo 0.22", "Mo 0.21"], "Bader_charges_e": ["Y +1.17"], "one_electron_levels_in_the_gap_eV": {"HSE06": ["0.11: up, filled, 69% on Mo, 29% on Te", "0.66: up, filled, 54% on Y, 23% on Mo, 23% on Te", "0.88: up, filled, 44% on Y, 34% on Mo, 22% on Te", "1.46: up, empty, 65% on Mo, 20% on Y, 15% on Te", "1.49: up, empty, 62% on Mo, 24% on Te, 13% on Y", "0.46: down, filled, 68% on Mo, 31% on Te", "1.53: down, empty, 70% on Mo, 23% on Te, 7% on Y"], "r²SCAN+rVV10 with spin–orbit coupling": ["0.77 (×3): filled"]}, "nearest_atoms": ["Y 0.00 0.00 3.83", "Te 1.77 -1.03 1.72", "Te -1.95 -0.97 1.85", "Te -0.14 2.17 1.84", "Mo -0.12 0.07 0.11"], "next_states_found": [{"higher_by_eV": {"HSE06": 0.03}, "net_spin_μB": 3, "structure": "One Y lies 2.05 Å beyond the sheet's outer plane of atoms, in line with a site of Mo along the normal, with 3 Te at 2.96 (×2) and 2.98 Å and 1 Mo at 3.77 Å. Its moments are opposed (a broken-symmetry state), so this isn't a true gap between multiplets."}, {"higher_by_eV": {"HSE06": 0.12}, "net_spin_μB": 3, "structure": "One Y lies 2.07 Å beyond the sheet's outer plane of atoms, in line with a site of Mo along the normal, with 3 Te at 2.93 Å and 1 Mo at 3.80 Å."}]}, {"charge": -1, "method": "HSE06", "net_spin_μB": 2, "structure": "One Y lies 1.99 Å beyond the sheet's outer plane of atoms, in line with a site of Mo along the normal, with 3 Te at 2.90, 2.96 and 2.98 Å and 1 Mo at 3.73 Å.", "largest_moments_μB": ["Y 1.19", "Mo 0.95", "Mo -0.91", "Mo -0.84", "Mo 0.60", "Mo 0.52", "Mo 0.30"], "Bader_charges_e": ["Y +1.04"], "one_electron_levels_in_the_gap_eV": {"HSE06": ["0.15: up, filled, 69% on Mo, 30% on Te", "0.55: up, filled, 67% on Mo, 28% on Te, 5% on Y", "0.83: up, filled, 47% on Y, 28% on Mo, 25% on Te", "0.92: up, filled, 61% on Y, 21% on Mo, 17% on Te", "0.17: down, filled, 69% on Mo, 30% on Te", "0.54: down, filled, 68% on Mo, 30% on Te", "1.52: down, empty, 70% on Mo, 24% on Te, 6% on Y"], "r²SCAN+rVV10 with spin–orbit coupling": ["0.18: filled", "0.57: filled", "0.63: filled", "0.71 (×2): filled"]}, "charge_correction_eV": 0.62, "nearest_atoms": ["Y 0.00 0.00 3.82", "Te -1.96 -1.03 1.94", "Te 1.81 -0.98 1.69", "Te -0.01 2.14 1.74", "Mo -0.23 -0.05 0.10"], "next_states_found": [{"higher_by_eV": {"HSE06": 0.0}, "net_spin_μB": 0, "structure": "One Y lies 2.02 Å beyond the sheet's outer plane of atoms, in line with a site of Mo along the normal, with 3 Te at 2.90, 2.98 and 3.00 Å and 1 Mo at 3.76 Å. Its moments are opposed (a broken-symmetry state), so this isn't a true gap between multiplets."}, {"higher_by_eV": {"HSE06": 0.02}, "net_spin_μB": 4, "structure": "One Y lies 2.00 Å beyond the sheet's outer plane of atoms, in line with a site of Mo along the normal, with 3 Te at 2.90, 2.97 and 2.99 Å and 1 Mo at 3.74 Å. Its moments are opposed (a broken-symmetry state), so this isn't a true gap between multiplets."}]}], "lowest_neutral_shapes_of_the_search": [{"method": "r²SCAN+rVV10, roughly, in the small cell", "above_the_lowest_eV": 0.0, "net_spin_μB": 3, "structure": "One Y lies 2.10 Å beyond the sheet's outer plane of atoms, in line with a site of Mo along the normal, with 3 Te at 2.96 (×2) and 2.98 Å and 1 Mo at 3.86 Å."}, {"method": "r²SCAN+rVV10, roughly, in the small cell", "above_the_lowest_eV": 0.03, "net_spin_μB": 3, "structure": "One Y lies 2.04 Å beyond the sheet's outer plane of atoms, in line with a site of Mo along the normal, with 3 Te at 2.96 (×2) and 2.98 Å and 1 Mo at 3.78 Å."}, {"method": "r²SCAN+rVV10, roughly, in the small cell", "above_the_lowest_eV": 0.26, "net_spin_μB": 3, "structure": "One Y lies 2.00 Å beyond the sheet's outer plane of atoms, in a hollow, with 3 Te at 2.92 Å."}], "run_times": ["r²SCAN+rVV10 single point in our DFT code (36 atoms): 14 s on 4 vCPUs (AMD EPYC).", "r²SCAN+rVV10 rough relaxations of the search, up to eight in turn, in our DFT code, 23 runs (37 atoms): 108 to 11,437 s each on 4 vCPUs (AMD EPYC, Intel Xeon).", "relaxations with a learned potential, and not DFT (37 atoms): 7 s on one shared H100.", "relaxations with the learned potential PET-MAD, and not DFT (37 atoms): 128 s on 16 vCPUs (AMD EPYC).", "r²SCAN+rVV10 single point in our DFT code, 6 runs (108 to 109 atoms): 43 to 569 s each on 16 vCPUs (AMD EPYC, Intel Xeon).", "r²SCAN+rVV10 relaxation in our DFT code, 19 runs (109 atoms): 115 to 1,396 s each on 16 vCPUs (AMD EPYC, Intel Xeon).", "HSE06 single point in our DFT code (108 atoms): 14 s on one H100.", "HSE06 relaxation in our DFT code, 15 runs (109 atoms): 24 to 61 s each on one H200.", "HSE06 search for a lower electronic state in our DFT code, 4 runs (109 atoms): 52 to 98 s each on one H200.", "r²SCAN+rVV10 search for a lower electronic state in our DFT code, 5 runs (109 atoms): 242 to 1,203 s each on 16 vCPUs (AMD EPYC, Intel Xeon).", "screened hybrid single point in our DFT code (108 atoms): 31 s on one H200.", "screened hybrid single point with a search for a lower electronic state in our DFT code, 4 runs (109 atoms): 139 to 256 s each on one H200.", "rev-vdW-DF2 single point in our DFT code (108 atoms): 26 s on 16 vCPUs (AMD EPYC).", "rev-vdW-DF2 relaxation with a search for a lower electronic state in our DFT code, 4 runs (109 atoms): 243 to 356 s each on 16 vCPUs (AMD EPYC, Intel Xeon).", "r²SCAN+rVV10 spin–orbit single point in our DFT code (108 atoms): 15 s on one H200.", "r²SCAN+rVV10 spin–orbit single point with a search for a lower electronic state in our DFT code, 4 runs (109 atoms): 53 to 76 s each on one H200."]}